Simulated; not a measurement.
{"material": "amorphous C₅₇N₁₉Si₁₆B₈ at 2.788 g/cm³", "nominal_atomic_percent": {"B": 8.0, "C": 57.0, "N": 19.0, "Si": 16.0}, "how_its_cells_were_made": "Learned potentials (NEPs) cooled 6 melts of about 100 atoms (starting temperature 4400 to 5100 K) at 11 to 44 K/ps, at the stated density. Of several coolings of each, the amorphous one of lowest energy was annealed by the learned potential PET-MAD. The amorphous ones were 4 from NEP89. VASP, in r²SCAN+rVV10 without spin, then relaxed each glass's atoms at 0 K. Springs hindered gas molecules from forming while it was hot. The density is an input. So fast a quench leaves far more dangling bonds than a real film has, and the composition may really crystallise or unmix.", "caution": "Some of these results are doubtful; see the notes after them.", "cell": "Number 1 of 4. One cell's values scatter about the glass's.", "atoms_in_the_cell": {"B": 8, "C": 58, "N": 20, "Si": 16}, "structure": {"method": "A learned potential's quench, last relaxed in r²SCAN+rVV10 by our DFT code.", "cubic_cell_side_angstrom": 9.658, "positions_angstrom": {"B": [[8.06, 0.88, 1.05], [6.12, 4.44, 7.61], [2.79, 7.47, 2.81], [7.65, 1.85, 8.23], [9.51, 6.68, 0.47], [3.52, 4.34, 4.64], [6.96, 1.82, 3.1], [3.81, 5.21, 8.26]], "C": [[7.52, 4.04, 6.23], [1.09, 4.8, 3.49], [3.61, 1.83, 0.76], [6.21, 7.7, 4.96], [6.97, 3.33, 3.56], [0.94, 2.29, 9.66], [6.72, 0.6, 7.86], [5.64, 2.03, 6.14], [9.61, 5.35, 5.5], [4.97, 9.28, 6.26], [7.09, 5.74, 1.21], [6.07, 2.3, 0.46], [9.48, 7.22, 4.0], [6.23, 0.55, 6.33], [4.47, 5.4, 1.72], [6.13, 6.7, 3.88], [1.61, 4.43, 7.26], [1.24, 7.63, 2.22], [2.04, 1.91, 6.87], [5.8, 4.09, 3.9], [0.98, 3.26, 1.07], [1.82, 3.98, 4.72], [4.97, 1.29, 0.44], [3.28, 2.74, 7.09], [7.58, 2.16, 0.19], [3.9, 0.47, 6.81], [4.03, 6.84, 5.58], [5.85, 3.61, 0.83], [8.1, 6.74, 1.14], [9.39, 4.17, 2.93], [9.39, 3.71, 1.57], [3.06, 4.07, 7.48], [5.02, 7.95, 5.68], [7.65, 8.12, 1.29], [8.44, 4.36, 5.18], [7.43, 8.41, 5.16], [5.67, 6.25, 1.46], [4.37, 5.63, 4.99], [6.32, 3.26, 6.56], [0.11, 8.12, 3.05], [4.36, 1.86, 6.83], [3.47, 3.18, 1.17], [6.02, 7.14, 2.6], [8.59, 7.45, 5.1], [7.43, 0.04, 5.62], [6.52, 8.36, 2.01], [7.1, 4.34, 0.95], [2.47, 0.49, 6.87], [4.57, 4.08, 1.24], [8.29, 3.98, 3.83], [2.22, 3.72, 1.61], [2.21, 4.87, 2.45], [8.86, 6.54, 6.09], [3.25, 5.87, 2.39], [1.15, 4.54, 5.93], [8.16, 3.45, 0.82], [5.6, 5.44, 4.31], [0.69, 6.04, 4.34]], "N": [[7.55, 4.76, 7.45], [8.15, 1.11, 2.49], [1.36, 0.6, 2.23], [5.67, 1.08, 3.2], [7.14, 7.42, 8.32], [4.61, 8.2, 9.08], [8.8, 2.12, 7.33], [8.17, 9.2, 0.49], [4.53, 3.48, 4.05], [1.11, 7.17, 1.03], [2.91, 6.19, 8.96], [5.24, 5.37, 8.29], [0.3, 1.05, 4.77], [9.61, 6.24, 8.79], [3.09, 1.3, 4.2], [2.61, 8.25, 4.14], [9.37, 9.26, 7.49], [2.01, 9.11, 9.26], [1.59, 7.4, 6.93], [3.62, 8.74, 1.97]], "Si": [[8.98, 0.78, 6.21], [1.47, 6.09, 8.05], [4.7, 1.83, 4.37], [5.71, 6.87, 9.13], [5.05, 0.14, 8.58], [1.95, 0.92, 0.6], [7.94, 8.97, 8.42], [8.24, 6.27, 7.74], [5.22, 9.63, 1.93], [2.65, 9.65, 3.21], [0.67, 2.66, 7.94], [1.74, 2.05, 4.99], [3.02, 7.8, 0.11], [9.55, 0.36, 3.15], [2.23, 7.16, 5.36], [1.38, 8.94, 7.65]]}}, "density": {"method": "It's an input.", "g_per_cm3": 2.79}, "pressure": {"method": "The static pressure at that density, in r²SCAN+rVV10 by our DFT code.", "known_error": "It was within 1.5 GPa of VASP's in 19 films. It depends on the quench, and isn't a prediction of a deposited film's stress.", "gpa": -1.3}, "thermal_conductivity": {"method": "Calculated by the harmonic theory of Allen and Feldman, in r²SCAN+rVV10 without spin, by our plane-wave PAW DFT code. That relaxed the cell's atoms again at its volume, to 0.003 eV/Å, and found its force constants by perturbation theory, at 500 eV and the k-point (¼, ¼, ¼). They were interpolated to 4×4×4 wavevectors. The long-ranged forces of the Born charges are left out in this cell, where the filled and empty levels at that k-point, which may be a defect's, lie within 0.5 eV, and the levels there are smeared by 0.05 eV. A mode's diffusivity sums its couplings to the others by the heat flux, and we gave that sum's delta function a Gaussian's standard deviation of 2.3 meV, which is four spacings of the lower half of the modes. The modes have Bose–Einstein statistics, and the structure is frozen at every temperature. Anharmonicity, the long free paths of sound waves, any electrons' heat and a film's interfaces are left out.", "known_error": "It failed its check, and can read far too low. For 17 films of silicon nitride, silicon and carbon at room temperature, it gave a median 0.7 of the measured value, and 0.4 to 1.0 for eight in ten. It told them apart no better than one constant does. Hydrogenated silicon came out at a third of the measured value, and a bulk diamond-like carbon at under a tenth. Three carbon films read 0.8 to 1.5 at room temperature, and 0.4 to 0.9 at 100 K.", "cautions": ["Some of these results are doubtful; see the notes after them."], "at_300_k_w_per_m_k": 1.58, "along_x_y_and_z_at_300_k_w_per_m_k": [1.86, 1.68, 1.19], "by_temperature_w_per_m_k": {"100 K": 0.498, "150 K": 0.847, "200 K": 1.15, "250 K": 1.39, "300 K": 1.58, "400 K": 1.85, "500 K": 2.02, "600 K": 2.13}, "notes_on_the_results": {"cautions": ["In this cell, halving or doubling the Gaussian changes the value at 100 K by 20%."]}}, "notes_on_the_results": {"caution": ["Some or all of this glass's cells have partly unmixed, into domains about as wide as a cell. So the values can depend on the cell's size, and needn't be a uniform glass's."], "remarks": ["2 of the 6 melts ended with crystallites or stacked layers, and are left out."]}, "run_times": ["r²SCAN+rVV10 relaxation, perturbation theory and Allen–Feldman sums in our DFT code (102 atoms): 416 s on 16 vCPUs (AMD EPYC)."]}